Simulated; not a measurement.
{"formula": "VPt2", "space_group": "Immm", "property": "core-level shift in X-ray photoemission", "of": {"line": "Pt 4f", "reference": "platinum, in space group 225"}, "method": {"name": "r²SCAN without spin–orbit coupling, with a core electron lifted to the Fermi level on one atom in a supercell of 36 atoms, and the valence electrons relaxed (ΔSCF). Our own script subtracts the reference crystal's result", "program": "VASP 6.6.1", "known_error": "Our only tests on magnets were ten lines of Fe, Co, Ni, NiO, Co₃Sn₂S₂, CuBi₂O₄ and VN (to which r²SCAN gives moments), of which divalent Cu's lay 1.5 eV below the measured one, and the others from 0.7 below to 0.4 above, while in ionic oxides without moments most lines were about 1 eV too high."}, "notes": ["A positive shift is a higher binding energy than the reference's. The initial-state part is from the level's depth in the ground state, and the screening part is positive where the hole is screened less well than in the reference. Satellites, vibrations and surfaces are left out.", "The level's depth is from the crystal's own cell, and the screening part from two runs of the supercell with the same settings, with the hole and without. There the hole's atom is a species of its own, and the others may have softer PAW files.", "The reference was calculated at its measured structure."], "caution": "The crystal's structure or ground state is in some doubt; see the notes after the results.", "structure": {"cell": {"a": 2.73, "b": 3.823, "c": 8.363}, "sites": [["V", "2a", 0, 0, 0], ["Pt", "4i", 0, 0, 0.3383]], "relaxed_in": "r²SCAN", "starting_structure": "a measured one from the Crystallography Open Database"}, "values": {"binding_energy_from_the_fermi_level_eV": 71.67, "binding_energy_shift_eV": 0.6, "initial_state_part_eV": 0.17, "screening_part_eV": 0.43, "counted_from": "the Fermi level", "reference_counted_from": "the Fermi level"}, "ground_state": {"method": "r²SCAN", "program": "our DFT code", "energy_above_hull_meV_per_atom": 0, "magnetic_order": "antiferromagnetic"}, "notes_on_the_results": {"notes": ["The spins were started in the crystal's antiferromagnetic order. The reference, platinum, is calculated with no moments allowed, so any shift includes what the moments themselves do.", "The remaining notes are on the crystal's structure and ground state.", "Only some starts reach its moments, and DFT often gives such a metal moments that the real one lacks, so this one's may not be real."]}, "run_times": {"this_property": ["VASP, r²SCAN ground state with its core levels, 2 runs: 17 s (1 atom, 24×24×24 k-mesh) and 5.6 min (6 atoms, 972 k-points, spin-polarised) on 16 vCPUs (AMD EPYC).", "VASP, r²SCAN ΔSCF core-level binding energy from a ground state and a core-hole run, 2 runs: 4.8 min (27 atoms, 4×4×4 k-mesh) and 19 min (36 atoms, 48 k-points, spin-polarised) on 16 vCPUs (AMD EPYC).", "Together these used 8.0 vCPU-hours.", "Its runs, timed or not, include those on its reference."]}}